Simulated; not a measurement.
{"formula": "La10Si8O3", "space_group": "P6/mmm", "property": "surface energy and work function", "of": {"face": "(0 0 0 1)", "terminations": ["La7O3, with La3Si8 at 2.34 Å beneath it as cut", "La3Si8, with La7O3 at 2.34 Å beneath it as cut"]}, "method": {"name": "r²SCAN on a slab", "program": "dft", "known_error": "In our r²SCAN tests, work functions were 0.2 eV too low on average and up to 0.7 (37 faces of 16 crystals), and five elements' mean surface energies within 21% of measurement; compounds' are untested."}, "notes": ["The surface stress is rough: in our test on one face of a metal, it went from 0.8 to 1.9 N/m with the mesh and the thickness.", "The cut breaks 23.0 La–Si (3.25 to 3.34 Å), 11.5 La–La (3.69 Å) and 2.9 La–O (2.34 Å) bonds per nm², for the two new faces together.", "The slab's two sides differ, so its energy and stress are their means, and any pair of numbers is in the order of the terminations.", "The slab is bare and stoichiometric. A learned potential (PET-OMat) chose its cut and starting positions, from which r²SCAN relaxed it, with its middle held. A reconstruction may have been missed, and no other thickness was tried."], "structure": {"cell": {"a": 10.981, "c": 4.679}, "sites": [["La", "1a", 0, 0, 0], ["La", "3g", 0.5, 0, 0.5], ["La", "6l", 0.2097, 0.4194, 0], ["Si", "2d", "1/3", "2/3", 0.5], ["Si", "6k", 0.2173, 0, 0.5], ["O", "3f", 0.5, 0, 0]], "relaxed_in": "r²SCAN", "starting_structure": "a measured one from the Crystallography Open Database", "slab": {"atoms": 63, "thickness_A": 14.0, "surface_cell": {"a": 10.98, "b": 10.98, "gamma": 120.0}}}, "values": {"mean_surface_energy_J_per_m2": 1.18, "work_function_eV": [2.81, 3.09], "mean_tensile_surface_stress_averaged_over_directions_N_per_m": 0.5, "outer_atoms_move_out_from_slab_middle_A": [{"La": {"least": -0.4, "greatest": -0.13}, "O": 0.02}, {"La": 0.17, "Si": -0.25}]}, "ground_state": {"method": "r²SCAN", "program": "dft", "energy_above_hull_meV_per_atom": 8, "magnetic_order": "none"}, "run_times": {"this_property": ["The learned potential PET-OMat, first guess at the structure, which DFT may not use (21 atoms): 11 s on 4 vCPUs (AMD EPYC).", "The learned potential PET-OMat, screening and relaxations of candidate slabs, 3 runs (at most 112 atoms): from 60 s (1 face) to 2.8 min (8 faces) on 16 vCPUs (Intel Xeon), summing to 5.8 min.", "r²SCAN relaxation in a fixed cell, 4 runs (cell with vacuum): from 9.6 min (42 atoms, 16 k-points, 7 steps) to 58 min (84 atoms, 8 k-points, 8 steps) on 16 vCPUs (AMD EPYC), summing to 1.7 h.", "r²SCAN single point, 8 runs: from 18 s (21 atoms, 350 k-points) to 9.8 min (84 atoms, 18 k-points, cell with vacuum) on 16 vCPUs (AMD EPYC), summing to 22 min.", "Together these used 35 vCPU-hours.", "These runs were for 4 cuts of its faces together."]}}